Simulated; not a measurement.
{"formula": "Er2S3", "space_group": "P2_1/m", "property": "the gap and the moments in HISS, a hybrid with two range separations", "method": {"name": "a middle-range hybrid, starting from the crystal as relaxed in r²SCAN", "program": "dft", "run_in": "HISS", "in_general": "HISS has exact exchange only at middle range (Lucero et al., 2012). Spin–orbit coupling and zero-point motion are left out. Allowing for those, in our tests it usually beat HSE06 in main-group semiconductors above 1.5 eV (tetrahedral ones mostly within 0.3), copper and silver halides, and wide-gap ionic crystals, though there it stays too narrow. Narrower gaps were too wide, and transition-metal oxides' by up to 3 eV. The DFT code gives the levels and the moments, and our own scripts find the band edges among them.", "caveats": ["The 4f electrons of Er are held in the core, so these bands lack their levels, some of which may really lie inside a gap.", "The authors of HISS fitted its three parameters partly to the band gaps of a small set of solids, and this crystal may have been among them.", "Our PAW files hold the 4f electrons of Er in the core, as those of a trivalent ion, so its 4f moments and levels are left out unless a method treats that shell by name."]}, "notes": ["The DFT code calculated the crystal as relaxed in r²SCAN, with no atom moved, in HISS, which has exact exchange only at middle range, on PBE: at most 36%, where two electrons are 0.8 Å apart, and none where they meet or are far apart.", "The 4f electrons of Er are held in the core, so these bands lack their levels, some of which may really lie inside a gap."], "values": {"band_gap_by_HISS_in_eV": 2.72, "excess_of_the_least_direct_gap_over_the_band_gap_by_HISS_in_eV": 0}, "structure": {"cell": {"a": 10.077, "b": 3.975, "c": 17.489, "beta": 98.64}, "sites": [["Er", "2e", 0.0131, 0.25, 0.1006], ["Er", "2e", 0.3112, 0.25, 0.4797], ["Er", "2e", 0.3124, 0.25, 0.7793], ["Er", "2e", 0.3758, 0.25, 0.0701], ["Er", "2e", 0.6699, 0.25, 0.7183], ["Er", "2e", 0.9515, 0.25, 0.3852], ["S", "2e", 0.1328, 0.25, 0.969], ["S", "2e", 0.1815, 0.25, 0.3187], ["S", "2e", 0.2309, 0.25, 0.6273], ["S", "2e", 0.4477, 0.25, 0.9247], ["S", "2e", 0.4928, 0.25, 0.2322], ["S", "2e", 0.5485, 0.25, 0.5759], ["S", "2e", 0.7898, 0.25, 0.8681], ["S", "2e", 0.8624, 0.25, 0.2174], ["S", "2e", 0.8844, 0.25, 0.5323]], "relaxed_in": "r²SCAN", "starting_structure": "a measured one from the Crystallography Open Database"}, "notes_on_the_results": {"notes": ["Band gap (HISS): 2.72 eV, direct, at Γ. r²SCAN's own gap is 1.81 eV, and direct."]}, "run_times": {"this_calculation": ["HISS single point with band energies (30 atoms, 18 k-points, bands at 3 k-points): 4.2 min on 32 vCPUs (AMD EPYC)."]}}